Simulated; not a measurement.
{"formula": "Sr3ZrTi2O9", "space_group": "P-3m1", "property": "band gap", "method": {"name": "HSE06, without phonons or spin–orbit coupling, but for the values that name the coupling", "program": "dft", "known_error": "In our tests on 25 oxides of early transition metals to which it gave 2 to 4 eV, HSE06 missed the measured gap, mostly an edge of absorption, by 0.4 eV on average, and was usually too wide."}, "notes": ["HSE06's band edges were sought on its k-mesh, at points where the ground state's bands lie at or near their edges, and where its own levels pointed to a narrower gap. So a place that symmetry doesn't fix is usually taken from those bands, and is only rough.", "Coordinates of k are in the reciprocal axes of the conventional cell."], "structure": {"cell": {"a": 5.631, "c": 6.918}, "sites": [["Sr", "1a", 0, 0, 0], ["Sr", "2d", "1/3", "2/3", 0.3235], ["Zr", "1b", 0, 0, 0.5], ["Ti", "2d", "1/3", "2/3", 0.8383], ["O", "3e", 0.5, 0, 0], ["O", "6i", 0.1715, 0.8285, 0.6751]], "relaxed_in": "r²SCAN", "starting_structure": "a calculated one from the Alexandria database"}, "values": {"band_gap_eV": 3.73, "gap_type": "indirect", "valence_top_at": "A", "conduction_bottom_at": "Γ", "least_direct_gap_eV": 3.94, "least_direct_gap_at": "near k = (0.02, 0.11, 0.18)", "band_gap_with_spin_orbit_eV": 3.71}, "ground_state": {"method": "r²SCAN", "program": "dft", "energy_above_hull_meV_per_atom": 21, "band_gap_eV": 2.65, "magnetic_order": "none"}, "notes_on_the_results": {"notes": ["The gap with spin–orbit coupling is HSE06's, less the 0.02 eV that the coupling takes from the gap in r²SCAN on this structure."]}, "run_times": {"this_property": ["HSE06 single point with band energies (15 atoms, 4×4×4 k-mesh, bands at 2 k-points): 29 s on 16 vCPUs (AMD EPYC).", "r²SCAN+SOC single point with band energies (15 atoms, 4×4×4 k-mesh, with a search for the band edges over many further k-points): 11 s on 16 vCPUs (AMD EPYC).", "Together these used 11 vCPU-minutes.", "Of these, the runs added for a study of the band edges with spin–orbit coupling (methods run: r²SCAN+SOC) used 2.9 vCPU-minutes.", "A calculation may also rest on runs that weren't added for it."]}}